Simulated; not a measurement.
{"formula": "TiCoIrGa", "space_group": "F-43m", "property": "optical response and colour of a metal", "method": {"name": "r²SCAN", "program": "dft", "known_error": "In our tests on 21 metals, its reflectance near 633 nm missed the measured one by 4 percentage points in the median, but by 19 to 28 in copper, TiN and AuAl₂, and in an earlier test by 38 in VN."}, "notes": ["The spectrum is that of independent particles, without local fields or spin–orbit coupling. The free electrons' damping isn't calculated, but taken as 0.1 eV. The transitions between bands are smeared by 0.1 eV, and their lifetimes, which would smooth peaks and dips, are left out.", "A reflectance is a flat surface's at normal incidence, and the colour is that of its mirror reflection in daylight. They and ε are means over polarisations. The film is free-standing and has that mean ε, and the sunlight is AM1.5G. The sphere is far smaller than the wavelength, and a value for a range is a mean over photon energy.", "These are the figures of the magnetic order that is given, and can change much with that order. The plasma energy and colour can be far off if the moments are false. Its magnetic order, with its orbitals, has less symmetry than the structure, and so adds to any difference between polarisations. Domains, or warmth, would average that part out.", "The lowest plasmon is taken as the first energy at which ε₁ rises through zero with an ε₂ under 2, or under 5 if that zero is sharp. The strongest peak of energy loss can lie far higher. Over 8 eV ε₁ often grazes zero, so the plasmon can be many eV wide, and another zero could have counted. Its energy hasn't been tested against measurement.", "The remaining notes are on the crystal's structure and ground state.", "r²SCAN can give a metal moments that are too large, or that the real one lacks, and can choose the wrong order."], "values": {"unscreened_plasma_energy_of_free_electrons_eV": 3.14, "lowest_plasmon_eV": 16.96, "interband_onset_eV": null, "reflectance_percent": {"450 nm": 52, "550 nm": 47, "633 nm": 44, "650 nm": 44}, "permittivity_at_633_nm": {"ε1": 15, "ε2": 14}, "interband_ε2": {"0.5 eV": 33, "0.75 eV": 25, "1 eV": 12, "1.25 eV": 10, "1.5 eV": 15, "2 eV": 14, "3 eV": 28, "5 eV": 12}, "colour_CIELAB": {"L*": 74, "a*": -2, "b*": -5, "C*": 6}, "sunlight_absorbed_by_an_opaque_piece_percent": 52, "daylight_through_a_10_nm_film_percent": 23, "width_of_hyperbolic_range_eV": null, "absorption_of_a_small_sphere_in_water_um2_per_um3": {"400 to 700 nm": 6.5, "700 to 1350 nm": 4.4}, "mean_interband_ε2_from_800_to_2500_nm": 18}, "structure": {"cell": {"a": 6.004}, "sites": [["Ti", "4a", 0, 0, 0], ["Co", "4c", 0.25, 0.25, 0.25], ["Ir", "4d", 0.75, 0.75, 0.75], ["Ga", "4b", 0.5, 0.5, 0.5]], "relaxed_in": "r²SCAN", "starting_structure": "a calculated one from the Alexandria database"}, "ground_state": {"method": "r²SCAN", "program": "dft", "energy_above_hull_meV_per_atom": 0, "magnetic_order": "antiferromagnetic"}, "notes_on_the_results": {"notes": ["The free electrons' plasma energy is 3.14 eV (3.2 at 45° from a, 3.2 at 45° from a and 3.1 along b). The mean ε₁ first rises through zero at 0.90 eV, but with an ε₂ of 20 that is too damped to count as a plasmon. The lowest zero that is sharp, or has little loss, is the plasmon at 16.96 eV.", "Up to 8 eV, the mean ε₂ of the transitions between bands has a local peak of 29 at 3.1 eV. It is already over 1 at 0.3 eV, the lowest energy that is looked at, so no onset is given. A clear window, in which it stays under 1 just above the plasmon, is looked for only where the plasmon lies under 5 eV.", "Between 0.5 and 5 eV, a small sphere of it in water absorbs with its most prominent peak at 1.00 eV, where its cross-section for each volume is 6.4 μm² per μm³ and ε is 2.6 + 13i for the polarisation that absorbs most. By 5 eV that cross-section has risen further, to 42. The sphere's plasmon needs ε₁ near −3.5 and a small ε₂.", "From 3.30 eV to 3.47 eV, ε₁ is negative for one polarisation and positive for another, and that is the widest of several such stretches. But to count as hyperbolic it has to be larger in size than ε₂ in both, and no such range is 0.05 eV wide. Within that stretch it comes nearest at 3.40 eV, where ε is −0.65 + 23i along b and 1.8 + 22i at 45° from a.", "The order of its spins splits polarisations that the structure makes alike, so its contrast between polarisations and any hyperbolic range may owe something to that order, and aren't given as values.", "The remaining notes are on the crystal's structure and ground state.", "The crystal's relaxation began in space group I-4m2 with 4 atoms in the primitive cell, and ended within 0.03 Å of the higher symmetry of space group F-43m."]}, "run_times": {"this_property": ["r²SCAN single point with independent-particle optics (8 atoms, 810 k-points, 405-point k-mesh for the optics, 125 bands, k·p interpolation between the k-points, spin-polarised): 2.6 min on 4 vCPUs (AMD EPYC)."]}}